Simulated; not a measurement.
{"material": "amorphous SiO₂/largely crystalline HfO₂ with an oxide layer of 50% Ga and 50% Sr", "family": "dipole layers between amorphous silica and largely crystalline hafnia", "design": {"dopant": "Sr", "codopant": "Ga", "share": 50}, "added_cations_1e14_per_cm2": {"Ga": 3.63, "Sr": 3.63}, "method": "Learned potentials made this structure. NEP89 quenched the two films, and PET-MAD relaxed them, and then, with every mass set to 25 u, melted the middle of the stack at 5000 K, held it at 3200 K for 4.5 ps, cooled it to 1400 K in 9 ps and then to 100 K, and relaxed it. r²SCAN at 500 eV (PAW, Γ point, dipole correction) then relaxed it for up to 12 steps, towards 0.12 eV/Å. Atoms tagged 0 stayed where the potentials put them, and those tagged 2 moved as one body. The undoped stacks' and crystalline oxides' values were calculated beforehand in the DFT code, with the same PAW files. A threshold shift is the vacuum step of a blank, which is the same stack with a layer of HfO₂, less this stack's.", "check_against_measurements": "This method missed its check: for six elements, differences between mean shifts were 0.32 V off, where 0.25 was allowed and predicting no change gives 0.44. That supports a large change's direction, and not its size. The other quantities are unchecked. No measured shift was compared for Ga. Measured with Sr alone, in other stacks: the most negative of five caps of unknown dose (Kirsch et al., Applied Physics Letters, 2008), whose shifts were 0.25 to 0.6 V in size (Sivasubramani et al., VLSI Symposium 2007).", "limits": "There is no silicon channel, gate metal or fixed charge, and the layer was put at the interface by hand. The potentials have no explicit long-range electrostatics. PET-MAD's energies favour large dipoles more than r²SCAN's do, so it probably exaggerates differences between layers. The slab's free faces can set its gap. The melt's height is fixed by an assumed volume for each oxide, which the added thickness mostly repeats.", "note": "This is one small glass. Its step scatters from glass to glass by 0.6 to 1.2 V, depending on the layer, so only the mean of many is a prediction. A state's shares are as the DFT code divides it among the atoms, and another division would give other shares.", "zero_of_the_shifts": "The blank only adds HfO₂ to HfO₂, which should shift nothing, yet its vacuum step lies 0.26 ± 0.05 V from that of the stack with no layer, for an unknown cause. So the zero of these shifts is unsure by about that much, and those from the blank were mostly more negative than the measured ones.", "threshold_shift_of_all_cells_V": {"mean": -0.615, "standard_error": 0.08, "cells": 128, "mean_from_the_stack_with_no_layer": -0.35}, "r2SCAN": {"vacuum_step_hafnia_less_silica_eV": -1.613, "slab_gap_eV": 3.953, "highest_filled_state_shares": {"O": 0.94, "Si": 0.03, "Hf": 0.01, "Sr": 0.01, "Ga": 0.0}, "lowest_empty_state_shares": {"O": 0.41, "Si": 0.0, "Hf": 0.58, "Sr": 0.0, "Ga": 0.0}, "threshold_shift_V": 0.523, "largest_force_left_eV_per_angstrom": 0.097, "dopants": {"Ga": {"effective_coordination_number": 3.86, "oxygen_bond_angstrom": 1.843, "share_of_its_oxygens_on_Si": 0.38, "share_of_its_oxygens_on_Hf": 0.62}, "Sr": {"effective_coordination_number": 5.07, "oxygen_bond_angstrom": 2.551, "share_of_its_oxygens_on_Si": 0.56, "share_of_its_oxygens_on_Hf": 0.44}}, "Si_O_Si_bridges": 42, "oxygens_on_one_Si": 12, "O_O_bonds": 0}, "structure_from_the_learned_potentials": {"cell_angstrom": [10.5, 10.5, 29.0], "elements": "O O O Si O O Si Si O O O O O O Si O O Si Si O O O Si O O Si Si Si Si O O O Si Si O O O O O O O O O Si O Si O O O O O O Si Si Si O Si O Si O Si O O Si O Si Si O O O O O O O Hf Hf O O O Hf O O O Hf O Hf Hf O O O O Hf O Hf O O Hf O Hf O Hf O O Hf O Hf O O O O O O Hf O O O O Hf Hf Hf O O O O O Hf O Hf O O O Hf Hf Hf O O Hf O Hf O O O O O O Sr O Ga O O O Sr O O Ga Ga Sr O Ga O O Sr", "tags": "010101000100110001111001111100000010100001110011001100111000000011110011212111122111122221111111211112222122122221112211222111121211211221221121111111111111111111", "positions_angstrom": [[1.491, 1.993, 8.894], [2.141, 4.451, 10.169], [9.067, 2.102, 5.388], [5.121, 0.554, 13.212], [9.126, 8.83, 7.546], [3.79, 5.002, 15.478], [10.117, 4.784, 8.27], [3.852, 3.66, 6.557], [1.049, 8.034, 7.613], [2.097, 5.574, 13.625], [8.272, 7.332, 5.546], [5.706, 0.946, 8.115], [7.333, 1.992, 10.008], [0.318, 10.086, 9.263], [5.2, 6.271, 7.172], [8.322, 10.027, 5.351], [3.523, 3.583, 8.117], [0.618, 1.055, 9.914], [1.232, 4.194, 13.721], [10.303, 4.361, 13.018], [7.245, 8.598, 12.017], [2.605, 4.09, 5.645], [10.39, 8.672, 8.548], [1.433, 0.848, 11.343], [8.655, 6.079, 11.759], [8.451, 2.013, 11.22], [6.393, 9.425, 10.959], [8.76, 4.745, 12.729], [1.323, 4.971, 6.019], [8.034, 4.657, 5.742], [4.728, 7.453, 6.166], [4.507, 6.543, 8.619], [7.152, 0.854, 8.866], [3.943, 8.838, 6.462], [2.858, 7.597, 10.315], [4.949, 4.838, 6.467], [10.008, 5.016, 9.843], [9.481, 3.463, 7.566], [6.614, 1.457, 5.669], [8.233, 0.871, 7.647], [0.058, 4.29, 5.28], [7.296, 9.976, 9.707], [2.036, 3.029, 12.897], [4.054, 7.951, 9.302], [1.112, 4.947, 7.648], [1.286, 8.006, 6.0], [9.821, 1.912, 10.313], [3.416, 2.351, 10.631], [4.82, 10.1, 6.035], [6.773, 6.34, 7.433], [8.171, 3.456, 11.956], [9.798, 7.737, 9.776], [9.26, 3.594, 5.949], [5.319, 1.043, 6.525], [2.649, 3.12, 9.395], [3.745, 7.544, 14.672], [2.61, 1.824, 11.949], [9.29, 6.03, 7.63], [9.034, 8.709, 5.921], [0.013, 8.662, 5.272], [8.076, 6.075, 6.549], [2.578, 8.879, 5.612], [1.52, 6.485, 5.522], [8.101, 0.973, 6.024], [5.653, 0.164, 11.727], [2.863, 6.203, 15.019], [9.852, 6.397, 10.703], [1.665, 6.823, 15.944], [3.565, 8.89, 8.041], [4.25, 2.17, 6.129], [3.554, 1.051, 12.985], [8.563, 0.921, 12.391], [6.885, 5.254, 23.022], [10.156, 3.558, 18.904], [4.173, 5.491, 23.122], [3.648, 9.182, 19.081], [5.211, 2.028, 17.356], [2.353, 0.556, 19.626], [2.267, 10.328, 15.695], [4.289, 1.588, 23.161], [8.197, 0.139, 23.164], [5.344, 5.155, 18.074], [7.58, 3.955, 19.866], [8.935, 8.582, 19.197], [4.578, 9.488, 17.094], [6.954, 7.181, 22.335], [1.391, 3.447, 21.552], [5.251, 7.204, 23.554], [10.47, 3.371, 23.141], [7.184, 9.341, 18.732], [4.608, 7.383, 18.945], [0.98, 3.613, 17.277], [10.067, 10.249, 18.995], [0.688, 10.238, 16.858], [8.251, 1.204, 20.791], [2.17, 5.187, 17.962], [9.547, 8.961, 22.957], [2.356, 6.601, 20.076], [3.748, 5.28, 19.396], [7.856, 6.726, 18.628], [9.434, 1.634, 19.108], [8.013, 7.939, 23.728], [8.3, 6.064, 21.19], [9.163, 4.991, 22.715], [5.68, 1.838, 21.728], [3.668, 1.971, 19.024], [2.703, 1.997, 22.079], [4.883, 5.278, 21.307], [0.086, 1.648, 17.279], [2.319, 4.903, 22.558], [2.968, 10.38, 23.321], [8.472, 8.894, 21.246], [6.375, 3.759, 21.573], [6.736, 7.0, 16.266], [3.209, 9.196, 21.064], [2.578, 3.599, 19.937], [10.246, 6.651, 23.201], [4.162, 8.818, 22.791], [8.388, 5.912, 15.973], [6.223, 0.146, 17.592], [4.62, 3.538, 23.636], [5.481, 10.398, 23.281], [8.008, 3.178, 22.62], [7.684, 1.668, 18.12], [10.319, 7.067, 19.561], [9.165, 5.333, 19.409], [5.064, 3.305, 19.73], [9.374, 1.683, 22.498], [7.666, 4.197, 16.73], [0.195, 0.233, 23.108], [1.932, 8.806, 18.038], [6.488, 3.438, 18.146], [6.817, 10.498, 21.655], [1.127, 6.926, 17.858], [2.624, 2.533, 17.429], [2.866, 7.231, 23.017], [1.676, 0.101, 21.588], [9.848, 8.442, 17.225], [1.282, 6.708, 21.81], [5.787, 8.652, 21.388], [0.262, 1.74, 20.957], [0.014, 4.97, 21.116], [0.824, 8.677, 21.924], [4.944, 0.283, 19.349], [9.982, 10.228, 15.208], [3.839, 2.666, 15.282], [5.231, 8.558, 10.203], [3.707, 9.248, 15.437], [4.976, 9.732, 14.147], [5.842, 1.735, 14.014], [7.309, 10.195, 15.965], [8.131, 1.793, 14.729], [8.695, 7.615, 14.659], [1.015, 3.703, 15.256], [8.698, 9.024, 15.812], [6.087, 6.87, 17.967], [9.52, 9.179, 12.73], [8.036, 5.015, 14.144], [2.147, 6.073, 10.84], [0.645, 6.658, 11.619], [10.022, 5.577, 17.295], [6.148, 7.523, 13.908]]}, "structure_after_r2SCAN": {"cell_angstrom": [10.5, 10.5, 29.0], "elements": "O O O Si O O Si Si O O O O O O Si O O Si Si O O O Si O O Si Si Si Si O O O Si Si O O O O O O O O O Si O Si O O O O O O Si Si Si O Si O Si O Si O O Si O Si Si O O O O O O O Hf Hf O O O Hf O O O Hf O Hf Hf O O O O Hf O Hf O O Hf O Hf O Hf O O Hf O Hf O O O O O O Hf O O O O Hf Hf Hf O O O O O Hf O Hf O O O Hf Hf Hf O O Hf O Hf O O O O O O Sr O Ga O O O Sr O O Ga Ga Sr O Ga O O Sr", "tags": "010101000100110001111001111100000010100001110011001100111000000011110011212111122111122221111111211112222122122221112211222111121211211221221121111111111111111111", "positions_angstrom": [[1.491, 1.993, 8.894], [2.19, 4.427, 10.255], [9.067, 2.102, 5.388], [5.335, 0.414, 13.036], [9.126, 8.83, 7.546], [4.006, 4.922, 14.875], [10.117, 4.784, 8.27], [3.852, 3.66, 6.557], [1.049, 8.034, 7.613], [2.232, 5.42, 13.092], [8.272, 7.332, 5.546], [5.706, 0.946, 8.115], [7.359, 1.949, 10.006], [0.32, 10.062, 9.265], [5.2, 6.271, 7.172], [8.322, 10.027, 5.351], [3.523, 3.583, 8.117], [0.661, 1.023, 9.884], [1.336, 4.027, 13.37], [10.451, 4.206, 12.602], [7.384, 8.463, 11.783], [2.605, 4.09, 5.645], [10.39, 8.672, 8.548], [1.538, 0.708, 11.249], [8.599, 5.928, 11.662], [8.5, 1.891, 11.179], [6.48, 9.32, 10.802], [8.869, 4.58, 12.572], [1.323, 4.971, 6.019], [8.034, 4.657, 5.742], [4.728, 7.453, 6.166], [4.507, 6.543, 8.619], [7.152, 0.854, 8.866], [3.943, 8.838, 6.462], [2.834, 7.485, 10.349], [4.949, 4.838, 6.467], [10.06, 5.004, 9.837], [9.481, 3.463, 7.566], [6.614, 1.457, 5.669], [8.233, 0.871, 7.647], [0.058, 4.29, 5.28], [7.335, 9.9, 9.548], [2.202, 2.811, 12.763], [3.994, 7.911, 9.317], [1.112, 4.947, 7.648], [1.286, 8.006, 6.0], [9.876, 1.875, 10.301], [3.516, 2.252, 10.496], [4.82, 10.1, 6.035], [6.773, 6.34, 7.433], [8.173, 3.301, 11.916], [9.755, 7.73, 9.748], [9.26, 3.594, 5.949], [5.319, 1.043, 6.525], [2.655, 3.135, 9.397], [3.775, 7.438, 14.074], [2.775, 1.634, 11.792], [9.29, 6.03, 7.63], [9.034, 8.709, 5.921], [0.013, 8.662, 5.272], [8.076, 6.075, 6.549], [2.578, 8.879, 5.612], [1.52, 6.485, 5.522], [8.101, 0.973, 6.024], [5.866, 0.13, 11.548], [3.003, 6.09, 14.54], [9.818, 6.384, 10.666], [1.819, 6.58, 15.527], [3.565, 8.89, 8.041], [4.25, 2.17, 6.129], [3.747, 0.872, 12.805], [8.658, 0.759, 12.294], [6.931, 4.874, 22.528], [10.269, 3.181, 18.511], [4.218, 5.111, 22.627], [3.778, 8.838, 18.626], [5.308, 1.676, 16.928], [2.444, 0.196, 19.107], [2.446, 10.106, 15.379], [4.335, 1.208, 22.667], [8.242, -0.241, 22.669], [5.419, 4.777, 17.565], [7.667, 3.574, 19.423], [9.033, 8.226, 18.73], [4.714, 9.109, 16.679], [7.0, 6.801, 21.841], [1.436, 3.067, 21.058], [5.297, 6.824, 23.06], [10.516, 2.991, 22.647], [7.276, 8.991, 18.288], [4.672, 6.985, 18.498], [1.084, 3.303, 16.9], [10.177, 9.889, 18.531], [0.851, 9.917, 16.473], [8.308, 0.821, 20.292], [2.373, 4.841, 17.432], [9.593, 8.581, 22.462], [2.393, 6.218, 19.548], [3.852, 4.907, 18.908], [7.978, 6.366, 18.044], [9.528, 1.273, 18.637], [8.059, 7.559, 23.234], [8.346, 5.684, 20.696], [9.209, 4.611, 22.221], [5.726, 1.458, 21.234], [3.762, 1.616, 18.538], [2.749, 1.617, 21.585], [4.929, 4.898, 20.812], [0.174, 1.335, 16.814], [2.364, 4.523, 22.064], [3.013, 10.0, 22.826], [8.518, 8.514, 20.752], [6.42, 3.379, 21.079], [6.77, 6.733, 15.816], [3.247, 8.82, 20.578], [2.63, 3.232, 19.434], [10.292, 6.271, 22.707], [4.208, 8.438, 22.297], [8.547, 5.782, 15.758], [6.34, -0.197, 17.134], [4.666, 3.158, 23.142], [5.526, 10.018, 22.787], [8.054, 2.798, 22.126], [7.798, 1.332, 17.614], [10.39, 6.716, 19.157], [9.239, 4.948, 18.931], [5.143, 2.962, 19.267], [9.42, 1.303, 22.004], [7.907, 3.977, 16.533], [0.241, -0.147, 22.614], [2.048, 8.466, 17.619], [6.603, 3.088, 17.716], [6.862, 10.118, 21.161], [1.3, 6.57, 17.505], [2.726, 2.208, 16.952], [2.912, 6.851, 22.523], [1.722, -0.279, 21.094], [9.949, 8.046, 16.794], [1.328, 6.328, 21.315], [5.833, 8.272, 20.894], [0.326, 1.35, 20.47], [0.065, 4.594, 20.636], [0.87, 8.297, 21.43], [5.067, -0.065, 18.918], [10.196, 9.9, 14.812], [4.017, 2.576, 14.914], [5.202, 8.514, 10.194], [3.855, 9.039, 15.01], [5.222, 9.537, 13.87], [6.022, 1.588, 13.871], [7.496, 9.914, 15.564], [8.333, 1.617, 14.59], [8.83, 7.307, 14.309], [1.097, 3.654, 14.912], [8.865, 8.754, 15.386], [6.129, 6.513, 17.483], [9.715, 9.05, 12.401], [8.286, 4.718, 14.05], [2.134, 6.015, 11.123], [0.543, 6.76, 11.626], [10.241, 5.237, 16.968], [6.279, 7.205, 13.485]]}, "run_times": ["melt and quench of 2 cells with the learned potential PET-MAD, 64 runs (162 atoms): 2,303 to 5,479 s each on 4 vCPUs (AMD EPYC, Intel Xeon).", "r²SCAN relaxation, 128 runs (162 atoms): 106 to 926 s each on 16 vCPUs (AMD EPYC, Intel Xeon).", "HSE06 single point, 4 runs (162 atoms): 407 to 569 s each on 16 vCPUs (AMD EPYC)."]}